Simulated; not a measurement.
{"defect": "C in place of N", "passivant": "H", "place": "4.2 Å into the GaN from interface 1, the Ga face, (0001), of GaN under Al₀.₂₅Ga₀.₇₅N", "stack": "Al₀.₂₅Ga₀.₇₅N on GaN(0001)", "series": ["H beside an impurity on one N site of GaN (at N97) in a stack of Al₀.₂₅Ga₀.₇₅N on GaN(0001), by the impurity"], "model": "The clean cell has 320 atoms and is 12.7 × 11.0 Å in the plane. It repeats 13 Å of GaN and 13 Å of Al₀.₂₅Ga₀.₇₅N, with no vacuum. The cell is a coherent (0001) superlattice of 13 Å of GaN and 13 Å of Al₀.₂₅Ga₀.₇₅N, with GaN's r²SCAN lattice constant in the plane (a = 3.184 Å). The Al₀.₂₅Ga₀.₇₅N is stretched by 0.7%. An alloy is ordered, so that each site's four neighbours have their sublattice's mean composition, and its band edges differ somewhat from a random one's. The stack has no carriers to screen its interfaces' polarisation charges, so each layer has a field, and there is no electron gas. It was built from the ideal lattices, and r²SCAN relaxed its atoms and its period.", "method": "Plane-wave PAW DFT in our DFT code, with waves that fade out about a cutoff of 510 eV and end at 561, the one k-point (¼, ¼, ¼) and 0.01 eV of Gaussian smearing. The meta-GGA r²SCAN and the screened hybrid HSE06 each relaxed all the atoms, at a fixed lattice. The learned potential PET-MAD, which knows no charge, relaxed 52 starts of the bare defect and 84 with the passivant, and proposed their forms. Rough neutral single points, and then the relaxed states' orbitals, suggested which charges could be stable with the Fermi level between about -0.2 and 3.5 eV on HSE06's scale below. No charge past ±4 was tried, nor past ±2 in a cell that differs from the clean one only by an O atom or an added H. r²SCAN relaxed the likeliest forms, and any that were built by rule, with the charge +4, +3, +2, +1, 0 or −1 when bare and +4, +3, +2, +1 or 0 with the passivant. In each charge that the bare defect or the passivated one held, it also relaxed any new form among the lowest two that another learned potential found from those forms and 32 or more distortions. For the bare and the passivated defect that search had two rounds, whose starts and forms are counted together, repeats included. The second had more and other distortions, and handed up to twice as many forms to r²SCAN. HSE06 relaxed the lowest of them, and further starts. Each charge's lowest state was then solved again with a free spin and a search for lower electronic states. A charge counts only if it stays at the defect, and its periodic images are removed by this study's own solution of Komsa and Pasquarello's model for layered dielectrics. The single points are only of the charges that HSE06 holds. So small a cell can't show a shallow level. A layer's band edges are calculated apart, in the same functional on a k-mesh, and lined up by the potential at its inner atoms. They are the bulk material's, and lack a thin layer's confinement, though a monolayer's are those of the lone sheet. A crystal's have r²SCAN's shift from spin–orbit coupling, which nothing else has, and a glass's lie in the tails of its bands. No energy has vibrations or temperature.", "known_errors": "Against 10 measured activation energies of H₂'s reaction with dangling bonds and of the H's loss, with zero-point terms, HSE06 was 0.35 eV off on average (16% of their size). That missed our marks, but beat predicting no change between like cases. The others' mean misses were: HISS 0.36 eV (17%), r²SCAN 0.39 eV (18%). At the Si and Ge of a channel, its barriers counted from H₂ in the gas were on average 0.33 eV too low (21%), and its energies to free an H atom 0.48 eV too high (18%). Some of the measured barriers count from H₂ dissolved in the oxide, which could move that first error by 0.1 eV (6%) either way. Those are all in Si, SiGe, SiC or SiO₂, and no other material's, passivant's or step's energy was checked. r²SCAN's anharmonic X–H stretches were on average 2.6% from 12 measured ones, some of them on free surfaces. That failed our check, as it did no better between like cases than predicting no change. Against 10 measured levels of dangling bonds at Si and SiC under SiO₂, HSE06 was 0.58 eV off on average (28% of the gap). That failed our check, as it did no better between like cases than predicting no change. On Si its +1/0 levels were on average 0.31 eV too low (28%), and its 0/−1 levels 0.13 eV too high (12%). On SiC those of a C adatom over a second-layer C, which may not be the measured centre, were 2.01 eV too high (62%). Against 46 measured levels of main-group defects in bulk crystals, placed in the middle of such stacks' channels, HSE06 gave a value for 43, and was 0.13 eV off on average (7% of the gap). That missed our marks, but beat predicting no change between like cases. Against 24 measured levels of transition metals placed likewise, HSE06 was 0.18 eV off on average (13% of the gap). That passed our check. Against 7 measured valence offsets of heterojunctions, HSE06 was 0.12 eV off on average (23% of their size). That missed our marks, but beat predicting no change between like cases. HSE06's isotropic hyperfine couplings were a median of 22% from 9 measured ones. That missed our marks, but beat predicting no change between like cases. A 4×4 k-mesh moved r²SCAN's formation energies of seven defects by up to 0.03 eV (about 1%) in a stack on Si that is 12 Å wide, and a Si vacancy's by 0.18 eV (about 5%) in one of 11 Å. The search for forms had one round unless the method says two, and it can miss a lower one, above all in a glass. After one round, a harder search put some charge over 0.1 eV lower in r²SCAN in 18 of 70 random defects, by 0.55 eV on average (19% of those formation energies) and up to 1.3. After two, a third round did so in 8 of 50 others, by 0.47 eV on average (23% of those formation energies) and up to 1.0. A state with fewer than two unpaired electrons had our DFT code's light search for lower electronic states, and its standard one lowered none of 180 such states. In 139 defects, VASP's r²SCAN levels on the same structures differed by 0.02 eV on average (0.8% of the first layer's HSE06 gap). In 73 cases drawn at random, a wider search from another seed found a passivated form over 0.1 eV lower in r²SCAN for 21, by up to 3.44 eV (74% of its binding energy). In 69 cases, VASP's r²SCAN binding energy on the same structures differed by 0.03 eV on average (0.5%).", "notes": ["In HSE06's charge +1 the passivant isn't bonded to C321, as it is in the rest. A level between the two sorts moves the passivant, which may have a barrier.", "The lone interstitial: In HSE06's charge +1 it brings the new bond N77–H321. In HSE06's charge −1 it brings the new bonds Ga81–H321, Ga88–H321 and Ga96–H321.", "With the passivant: At a level outside the gap of GaN, one of the two charges would in time give its carrier to those bands. It stays at the defect here, since this thin cell's gap is wider or its own atoms hold it."], "conventions": "Edges, levels and orbitals count from each functional's own valence edge of GaN, where that layer comes nearest to the bare defect, though a lone interstitial inside that layer counts from the edge at its own place. A built-in field makes that edge vary with depth, which moves any energy that changes the charge. A binding energy is what it takes to remove the passivant, and a reaction energy is negative where passivation gives energy off. An energy at an edge or at mid-gap has the Fermi level there in GaN, and each defect in its lowest held charge. Atoms keep their numbers in the clean stack, added ones follow those, and z runs across the layers. Each near atom is at its periodic image nearest the defect, so a bond may cross the cell's edge. An IAO charge is an atom's charge in our DFT code's intrinsic atomic orbitals.", "band_edges_eV": {"HSE06": {"GaN": {"valence": 0.0, "conduction": 3.21}, "Al₀.₂₅Ga₀.₇₅N": {"valence": -0.25, "conduction": 3.46}}, "HISS": {"GaN": {"valence": 0.0, "conduction": 4.06}, "Al₀.₂₅Ga₀.₇₅N": {"valence": -0.28, "conduction": 4.31}}, "TASK": {"GaN": {"valence": 0.0, "conduction": 3.11}, "Al₀.₂₅Ga₀.₇₅N": {"valence": -0.26, "conduction": 3.41}}, "r²SCAN": {"GaN": {"valence": 0.0, "conduction": 2.36}, "Al₀.₂₅Ga₀.₇₅N": {"valence": -0.25, "conduction": 2.65}}, "G₀W₀ from HSE06, in the bulk crystal, on HSE06's scale, with no like correction to the defect's levels": {"known_error": "G₀W₀'s edges aren't shown to be better than the hybrids'. It has no vertex terms or vibrations, its gap of Si is 1.41 eV, or 26% over the 1.12 measured at room temperature, and a start from r²SCAN made seven crystals' gaps 6 to 15% narrower.", "GaN": {"valence": -0.8, "conduction": 3.11}, "Al₀.₂₅Ga₀.₇₅N": {"valence": -1.08, "conduction": 3.4}}}, "binding_energy_eV": {"against a free H atom": {"with both in charge +1": {"HSE06": 2.83, "HISS": 2.99, "r²SCAN": 2.63}, "with both in charge 0": {"HSE06": 3.37, "HISS": 3.45, "r²SCAN": 3.2}, "at the valence edge": {"HSE06": 3.21, "HISS": 3.03, "r²SCAN": 3.2}, "at mid-gap": {"HSE06": 2.54, "HISS": 2.54, "r²SCAN": 2.43}, "at the conduction edge": {"HSE06": 0.94, "HISS": 0.51, "r²SCAN": 1.25}}, "against interstitial H, as found at one place 5.3 Å into the GaN": {"at the valence edge, where HSE06 gives that the charge +1": {"HSE06": 0.24, "r²SCAN": 0.76}, "at mid-gap, where HSE06 gives that the charge +1": {"HSE06": 1.18, "r²SCAN": 1.18}, "at the conduction edge, where HSE06 gives that the charge −1": {"HSE06": 0.5, "r²SCAN": 0.97}}}, "reaction_energy_at_mid-gap_eV": {"exchanging atoms with H₂ molecules": {"HSE06": -0.28, "HISS": -0.27, "r²SCAN": -0.09}}, "effect on the gap of GaN": {"bare, it has a deep level in the gap; with the passivant, it is neutral across the gap": ["HSE06", "HISS", "TASK", "r²SCAN"]}, "lowest_held_charges_as_the_Fermi_level_rises_through_that_gap": {"bare": {"HSE06": ["+1", "0", "−1"], "HISS": ["+1", "0", "−1"], "TASK": ["0", "−1"], "r²SCAN": ["0", "−1"]}, "passivated": {"HSE06": ["0"], "HISS": ["0"], "TASK": ["0"], "r²SCAN": ["0"]}}, "charge_transition_levels_eV": {"bare": {"+1/0": {"HSE06": 0.15, "HISS": 0.42, "TASK": -0.11, "r²SCAN": -0.12}, "0/−1": {"HSE06": 0.78, "HISS": 1.11, "TASK": 0.43, "r²SCAN": 0.41}}, "passivated": {"+1/0": {"HSE06": -0.38, "HISS": -0.04, "TASK": -0.77, "r²SCAN": -0.68}}}, "agreement_of_the_functionals": {"spread_of_the_binding_energy_at_mid-gap": "0.11 eV, or 4% of HSE06's binding energy", "all_give_the_reaction_with_the_elements_one_sign": true}, "bare_at_mid-gap_in_HSE06": [{"charge": "−1", "net_spin_moment_mu_B": 0, "atoms": [{"atom": "C321", "bonds_angstrom": {"Ga125": 1.925, "Ga117": 1.926, "Ga121": 1.926, "Ga81": 1.938}, "bond_angles_degrees": [108.9, 108.9, 109.0, 109.9, 110.0, 110.0], "iao_charge": -0.97}], "new_bonds_angstrom": {"Ga81–C321": 1.94, "Ga117–C321": 1.93, "Ga121–C321": 1.93, "Ga125–C321": 1.92}, "largest_move_of_a_host_atom_angstrom": {"within 5 Å": 0.04, "beyond": 0.02}, "localised_orbitals": [{"eV": 0.43, "spin": "both", "filling": 1.0, "share_on_the_near_atoms": 0.71, "largest_shares": {"C321": 0.3, "Ga81": 0.09, "N73": 0.05, "N133": 0.05}}, {"eV": 0.48, "spin": "both", "filling": 1.0, "share_on_the_near_atoms": 0.78, "largest_shares": {"C321": 0.3, "Ga117": 0.07, "N112": 0.07, "N110": 0.06}}, {"eV": 0.55, "spin": "both", "filling": 1.0, "share_on_the_near_atoms": 0.7, "largest_shares": {"C321": 0.26, "N101": 0.06, "N104": 0.06, "Ga125": 0.06}}], "included_correction_for_periodic_images_eV": 0.09}], "passivated_in_HSE06": [{"charge": "+1", "net_spin_moment_mu_B": 1, "atoms": [{"atom": "C321", "bonds_angstrom": {"Ga81": 1.921, "Ga117": 1.976, "Ga121": 2.047, "Ga125": 2.066}, "bond_angles_degrees": [102.5, 102.5, 103.6, 109.0, 110.4, 126.5], "iao_charge": -0.77}, {"atom": "H322", "bonds_angstrom": {"N69": 1.015, "Ga81": 1.857}, "bond_angles_degrees": [135.4], "iao_charge": 0.25}, {"atom": "N69", "bonds_angstrom": {"H322": 1.015, "Ga89": 1.955, "Ga96": 1.96, "Ga53": 1.981}, "bond_angles_degrees": [91.3, 93.1, 113.1, 113.3, 116.3, 127.6], "iao_charge": -0.81, "iao_charge_in_the_clean_stack": -0.85}, {"atom": "Ga81", "bonds_angstrom": {"H322": 1.857, "N73": 1.864, "N77": 1.866, "C321": 1.921}, "bond_angles_degrees": [74.3, 104.2, 107.0, 117.0, 117.1, 122.7], "iao_charge": 0.81, "iao_charge_in_the_clean_stack": 0.85}], "new_bonds_angstrom": {"N69–H322": 1.02, "Ga81–C321": 1.92, "Ga81–H322": 1.86, "Ga117–C321": 1.98, "Ga121–C321": 2.05, "Ga125–C321": 2.07}, "broken_bonds_angstrom": {"N69–Ga81": 2.68}, "largest_move_of_a_host_atom_angstrom": {"within 5 Å": 0.49, "beyond": 0.05}, "hirshfeld_spins": {"C321": 0.41, "N101": 0.08, "N104": 0.08, "Ga125": 0.07}, "hyperfine_couplings_MHz": [{"atom": "C321", "isotope": "C-13", "isotropic": 34.6, "principal_values": [-13.3, -12.6, 129.6]}, {"atom": "Ga125", "isotope": "Ga-69", "isotropic": -70.4, "principal_values": [-106.1, -105.4, 0.2]}, {"atom": "Ga121", "isotope": "Ga-69", "isotropic": -69.5, "principal_values": [-98.8, -97.8, -12.0]}, {"atom": "N101", "isotope": "N-14", "isotropic": 8.1, "principal_values": [3.1, 3.1, 17.9]}], "localised_orbitals": [{"eV": 0.67, "spin": "down", "filling": 0.0, "share_on_the_near_atoms": 0.8, "largest_shares": {"C321": 0.39, "Ga125": 0.08, "N101": 0.07, "N104": 0.07}}], "included_correction_for_periodic_images_eV": 0.09}, {"charge": "0", "net_spin_moment_mu_B": 0, "atoms": [{"atom": "C321", "bonds_angstrom": {"H322": 1.096, "Ga117": 2.011, "Ga125": 2.011, "Ga121": 2.013, "Ga81": 2.038}, "iao_charge": -0.97}, {"atom": "H322", "bonds_angstrom": {"C321": 1.096}, "iao_charge": 0.25}], "new_bonds_angstrom": {"Ga81–C321": 2.04, "Ga117–C321": 2.01, "Ga121–C321": 2.01, "Ga125–C321": 2.01, "C321–H322": 1.1}, "largest_move_of_a_host_atom_angstrom": {"within 5 Å": 0.12, "beyond": 0.02}, "included_correction_for_periodic_images_eV": 0.0, "near_atoms_angstrom": {"C321": [-0.44, 0.26, 0.2], "H322": [0.44, -0.26, -0.2], "Ga121": [-0.58, -1.61, 0.93], "Ga117": [1.11, 1.31, 0.93], "Ga81": [-0.58, 0.34, -1.83], "Ga125": [-2.09, 1.21, 0.84], "N101": [1.05, -2.46, 0.24], "N105": [2.67, 0.32, 0.24], "N73": [-0.54, -1.53, -2.4], "N69": [1.06, 1.24, -2.4], "Ga85": [1.05, -2.45, -1.73], "Ga89": [2.64, 0.32, -1.73], "Ga113": [2.65, -1.52, 0.87], "N110": [-2.15, -2.49, 0.23], "N112": [1.09, 3.11, 0.23], "N137": [-0.53, -1.56, 2.87], "N133": [1.09, 1.24, 2.87], "Ga145": [-0.51, 0.3, 3.45], "N141": [-2.1, 1.22, 2.8]}}], "hydrogen's_vibrations_in_r²SCAN": {"charge": "0", "stretches_with_only_that_bond's_atoms_moving_per_cm": [{"bond": "C321–H322", "length_angstrom": 1.095, "with_H": {"harmonic": 3017, "anharmonic_fundamental": 2884}, "with_D": {"harmonic": 2215, "anharmonic_fundamental": 2143}}], "harmonic_modes_of_its_H_with_all_other_atoms_held_per_cm": [723, 770, 2903], "their_zero_point_energy_eV": {"H": 0.273, "D": 0.193}}, "higher_forms_with_the_passivant": {"charge +1": {"r²SCAN": [{"eV_higher": 0.05, "net_spin_moment_mu_B": 1, "new_bonds_angstrom": {"Ga81–C321": 2.03, "N104–H322": 1.02, "Ga117–C321": 1.99, "Ga121–C321": 1.99, "Ga125–C321": 1.9, "Ga125–H322": 1.86}, "broken_bonds_angstrom": {"N104–Ga125": 2.68}}]}, "charge 0": {"r²SCAN": [{"eV_higher": 0.64, "net_spin_moment_mu_B": 0, "new_bonds_angstrom": {"Ga81–C321": 1.95, "N106–H322": 1.02, "Ga117–C321": 1.97, "Ga121–C321": 1.94, "Ga125–C321": 1.88, "Ga125–H322": 1.86}, "broken_bonds_angstrom": {"N106–Ga125": 2.7}}, {"eV_higher": 1.03, "net_spin_moment_mu_B": 0, "new_bonds_angstrom": {"Ga81–C321": 1.96, "Ga117–C321": 1.93, "Ga121–C321": 1.89, "Ga125–C321": 1.93, "N137–H322": 1.02}}]}}, "charges_tried_and_not_held_with_the_passivant": {"r²SCAN": {"+4": "a hole lay in the stack's own filled states, wholly or in part", "+3": "a hole lay in the stack's own filled states, wholly or in part", "+2": "a hole lay in the stack's own filled states, wholly or in part"}}, "run_times": ["r²SCAN relaxation in our DFT code, 19 runs (320 to 321 atoms): 90 to 454 s each on 16 vCPUs (AMD EPYC, Intel Xeon).", "search of the defect's forms with the learned potential PET-MAD, 6 runs (320 to 321 atoms): 193 to 421 s each on 16 vCPUs (Intel Xeon).", "r²SCAN single point with a search for lower states in our DFT code, 4 runs (320 to 321 atoms): 120 to 297 s each on 32 vCPUs (AMD EPYC, Intel Xeon).", "r²SCAN rough single points on the proposed forms in our DFT code, 14 runs (320 to 321 atoms): 69 to 322 s each on 16 vCPUs (AMD EPYC, AMD EPYC 9755, Intel Xeon, Intel Xeon 6975P-C).", "r²SCAN relaxation in our DFT code, 69 runs (320 to 321 atoms): 11 to 62 s each on one H100.", "relaxations with a learned potential, and not DFT, 17 runs (320 to 321 atoms): 6 to 21 s each on one shared H100.", "r²SCAN single point with a search for lower states in our DFT code, 5 runs (320 to 321 atoms): 15 to 32 s each on one H100.", "HSE06 relaxation in our DFT code (320 atoms): 226 s on 32 vCPUs (AMD EPYC).", "HSE06 single point with a search for lower states in our DFT code, 4 runs (320 to 321 atoms): 48 to 52 s each on one H200.", "HSE06 relaxation in our DFT code, 8 runs (320 to 321 atoms): 18 to 94 s each on one H100.", "HSE06 single point with a search for lower states in our DFT code, 5 runs (320 to 321 atoms): 51 to 131 s each on one H100.", "HISS single point with a search for lower states in our DFT code, 5 runs (320 to 321 atoms): 67 to 168 s each on one H100.", "HISS single point with a search for lower states in our DFT code (320 atoms): 78 s on one H200.", "TASK single point with a search for lower states in our DFT code, 5 runs (320 to 321 atoms): 15 to 34 s each on one H100.", "TASK single point with a search for lower states in our DFT code (320 atoms): 158 s on 32 vCPUs (AMD EPYC).", "r²SCAN displacements of hydrogen in our DFT code (321 atoms): 2,856 s on 16 vCPUs (Intel Xeon Platinum 8175M).", "r²SCAN relaxation in our DFT code, 7 runs (321 atoms): 105 to 498 s each on 32 vCPUs (AMD EPYC, Intel Xeon).", "HSE06 relaxation in our DFT code, 4 runs (321 atoms): 16 to 28 s each on one H200."]}